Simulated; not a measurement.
{"formula": "Mg2Co3Ga", "space_group": "P6_3/mmc", "property": "magnetic ground state among collinear orders", "method": {"name": "r²SCAN", "program": "dft", "known_error": "On metals of V to Ni other than oxides and halides in our tests, it told rightly whether a magnet has a net moment or is an antiferromagnet in 82 of 96, made strong magnets' net moments 14% too large on average, and gave moments to 13 of 22 that have no magnetic order. Its competing phases and elements may have used any of our builds. Put on one zero, their energies agreed within 0.13 meV per atom in nine of ten, but about one magnetic run in fifty ended in another state."}, "notes": ["The moments are spins alone, and a site's is that within a sphere whose radius is about 0.4 of its atom's shortest bond.", "Moments that are too large can reverse the polarisation's sign, as they do in iron.", "r²SCAN puts the magnetic metals Cr, Fe and Co too low in energy beside many of their compounds, so one that has been made can seem unstable, most of all where that element is among its competing phases.", "In our tests r²SCAN made most magnetic metals' net moments too large, a few by over half. A weak moment can be several times too large, and even a large one may not be real."], "caution": "Some of these results are doubtful; see the notes after them.", "values": {"magnetic_order": "ferromagnetic", "kind_of_order_is_decided_in_this_method": true, "net_moment_μB_per_formula_unit": 4.24, "magnetisation_T": 0.59, "site_moments_μB": {"Mg": -0.07, "Co": 1.61, "Ga": -0.03}, "spin_polarisation_at_fermi_level_percent": -16, "list_of_orders": [{"order": "parallel spins", "energy_meV_per_magnetic_atom": 0}, {"order": "spins opposed in none of the Co–Co pairs at 2.39 Å, none at 2.50 Å and half at 4.26 Å", "energy_meV_per_magnetic_atom": 18.4}, {"order": "spins opposed in none of the Co–Co pairs at 2.39 Å, none at 2.50 Å and all at 4.26 Å", "energy_meV_per_magnetic_atom": 34}, {"order": "spins opposed in none of the Co–Co pairs at 2.39 Å, 2/3 at 2.50 Å and 1/3 at 4.26 Å", "energy_meV_per_magnetic_atom": 105}]}, "structure": {"cell": {"a": 4.895, "c": 8.021}, "sites": [["Mg", "4f", "1/3", "2/3", 0.0679], ["Co", "6h", 0.8296, 0.6592, 0.25], ["Ga", "2a", 0, 0, 0]], "relaxed_in": "r²SCAN", "starting_structure": "a calculated one from the Open Quantum Materials Database"}, "ground_state": {"method": "r²SCAN", "program": "dft", "energy_above_hull_meV_per_atom": 9}, "notes_on_the_results": {"notes": ["By their coarse meshes of k-points, the list's energies can be several meV off.", "The polarisation is averaged over about 0.1 eV, and is negative since it favours the minority spin.", "The crystal lies 9 meV per atom above another structure of this formula, one from our own calculations in space group R-3m.", "This is the lowest state found from ten collinear starts. The list's distances and energies, per Co, are from rougher runs with fewer k-points, on the structure relaxed from parallel spins. With the two compared states relaxed and with the full k-points, the best other state lies 19.8 meV per Co higher. The list leaves out further states, from +141 up."]}}